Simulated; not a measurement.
{"material": "Cu(111) on PbF₂(111) (fluorite structure)", "family": "metal films on oxides and halides", "design": {"metal": "Cu(111)", "substrate": "PbF2(111)"}, "interface": "Cu(111) on PbF₂(111) (fluorite structure)", "metal_structure": "fcc", "model": "A clean film on a clean face, at 0 K. It is strained to a common cell with at least six of its atoms to a layer, and never to a smaller one or a multiple of that, even where the two lattices match, so it usually meets the face at many different sites. The work of adhesion is the work to part them, or twice the metal's surface energy if that is less. The contact angle follows from it by the Young–Dupré equation.", "method": "r²SCAN+rVV10 with PAW at 450 eV, in the DFT code. The learned potential PET-MAD searched for the face's reconstruction and the film's placing, and DFT relaxed the lowest that it found, with the ceramic's lower half held and the film's outer layers rigid. There is no dipole correction. Each material's crystal and surface energy, and an insulator's band edges, were calculated once beforehand, and aren't among this design's timed runs.", "check_against_measurements": {"summary": "The work of adhesion was compared with published wetting, mostly read at second hand (Harding 1970, Ogino 1973, Li 1992, Gladkikh 2015, and others). Nearly all is of liquid drops, whose works were divided by 0.78, the median ratio of the liquids' measured tensions to the calculated surface energies. On 46 pairs, changes were 0.73 J/m² off, against 0.84 for predicting none, but changes of substrate alone were no better than predicting none, and Fe, Co and Ni on silica came out about 1 J/m² too low. So the least change is supported only for a change of metal. A single contact angle, fitted to all pairs, does better, at 0.60. Pairs that reacted in the laboratory were left out, though some are allowed here, such as Ti on MgO. The angle was not scored, and the height and the barrier are unchecked. Three pairs that were found later, on Y₂O₃ and BaTiO₃, were missed by 0.4 to 0.6 J/m², and leave those figures nearly as they are. Only 16 of the listed crystals were compared, so the rest are unchecked, as are films of Sb, Bi and compounds.", "properties": {"work of adhesion": {"bar": "missed, with an error in a change of 0.73 J/m² where at most 0.45 was allowed, and 73% of signs right where 80% were needed", "least_change_taken_as_resolved": "0.8 J/m²"}}, "failed": {"a work of adhesion's change between two substrates": "an error in a change of 0.68 J/m², against a bar of 0.45 and 0.60 for predicting no change"}}, "warnings": ["There is no spin–orbit coupling, which weakens the bonds of metallic bismuth, and lowers the conduction edge of a compound of lead or bismuth."], "work_of_adhesion_J_per_m2": 0.65, "work_to_part_J_per_m2": 0.65, "work_to_part_before_sides_relax_J_per_m2": 0.76, "work_to_part_by_PET_MAD_J_per_m2": 0.41, "given_back_as_sides_relax_J_per_m2": {"film": 0.02, "ceramic": 0.08}, "contact_angle_degrees": 130, "metal_surface_energy_J_per_m2": 1.85, "ceramic_surface_energy_mean_of_both_faces_J_per_m2": 0.38, "first_layer_above_highest_ceramic_atom_angstrom": 2.15, "first_layer_to_nearest_ceramic_atom": {"Cu–F": {"least_angstrom": 2.12, "mean_angstrom": 2.82, "film_atoms": 19, "film_atoms_near_the_least": 5, "near_means_within_angstrom": 0.35}, "Cu–Pb": {"least_angstrom": 3.02, "mean_angstrom": 3.37, "film_atoms": 19, "film_atoms_near_the_least": 8, "near_means_within_angstrom": 0.35}}, "in_the_top_angstrom_of_a_cell_of_the_bare_face": "1 F and 1 Pb", "area_angstrom2": 105.2, "film_principal_strains": [0.0041, 0.0041], "angle_as_laid_between_film_shortest_in_plane_bond_and_face_shortest_repeat_degrees": 17.5, "k_mesh": [3, 3, 1], "electron_barrier_with_HSE06_edges_eV": 2.32, "ceramic_HSE06_gap_on_its_mesh_eV": 5.75, "barrier_range_over_the_middle_atoms_eV": 0.23, "barrier_definition": "The bulk's HSE06 conduction edge, lined up on the electrostatic potential at the slab's middle atoms, less the slab's r²SCAN+rVV10 Fermi level. The range is the span of those atoms' line-ups. That span is between single sites of a thin, relaxed slab, and isn't the mean's error. In 173 test designs the innermost atoms alone moved the mean by at most about 0.25 eV.", "bulk_HSE06_and_r2SCAN_edges_seconds_on_16_CPUs": 18, "crystals": ["PbF₂ is indexed in Fm-3m, with a = 5.891 Å, as DFT relaxed it. It started from the Crystallography Open Database's entry 9014557, which PET-MAD relaxed first."], "structure_relaxed_by_PET_MAD": {"cell_angstrom": [[-10.413, 3.607, 0.0], [-8.331, -7.215, 0.0], [0.0, 0.0, 27.59]], "elements": ["F", "F", "F", "F", "F", "F", "F", "Pb", "Pb", "Pb", "Pb", "Pb", "Pb", "Pb", "F", "F", "F", "F", "F", "F", "F", "F", "F", "F", "F", "F", "F", "F", "Pb", "Pb", "Pb", "Pb", "Pb", "Pb", "Pb", "F", "F", "F", "F", "F", "F", "F", "F", "F", "F", "F", "F", "F", "F", "Pb", "Pb", "Pb", "Pb", "Pb", "Pb", "Pb", "F", "F", "F", "F", "F", "F", "F", "Cu", "Cu", "Cu", "Cu", "Cu", "Cu", "Cu", "Cu", "Cu", "Cu", "Cu", "Cu", "Cu", "Cu", "Cu", "Cu", "Cu", "Cu", "Cu", "Cu", "Cu", "Cu", "Cu", "Cu", "Cu", "Cu", "Cu", "Cu", "Cu", "Cu", "Cu", "Cu", "Cu", "Cu", "Cu", "Cu", "Cu", "Cu", "Cu", "Cu", "Cu", "Cu", "Cu", "Cu", "Cu", "Cu", "Cu", "Cu", "Cu", "Cu", "Cu", "Cu", "Cu", "Cu", "Cu", "Cu", "Cu", "Cu", "Cu", "Cu", "Cu", "Cu", "Cu", "Cu", "Cu", "Cu", "Cu", "Cu", "Cu", "Cu", "Cu", "Cu", "Cu", "Cu", "Cu", "Cu"], "positions_angstrom": [[-10.415, -1.204, 5.5], [-8.332, 2.404, 5.5], [-6.25, -1.204, 5.5], [-12.498, -4.811, 5.5], [-2.084, -1.204, 5.5], [-8.332, -4.811, 5.5], [-14.58, -1.204, 5.5], [-12.5, -2.408, 6.155], [-10.418, 1.2, 6.155], [-8.335, -2.408, 6.155], [-6.252, 1.2, 6.155], [-4.17, -2.408, 6.155], [-10.418, -6.015, 6.155], [-16.666, -2.408, 6.155], [-14.58, -3.608, 7.05], [-12.497, -0.001, 7.05], [-10.415, -3.608, 7.05], [-8.332, -0.001, 7.05], [-6.249, -3.608, 7.05], [-4.167, -0.001, 7.05], [-10.415, 3.606, 7.05], [-12.498, -2.406, 8.611], [-10.415, 1.201, 8.611], [-8.333, -2.406, 8.611], [-6.25, 1.201, 8.611], [-4.167, -2.406, 8.611], [-10.416, -6.014, 8.611], [-16.664, -2.406, 8.611], [-14.579, -3.607, 9.525], [-12.496, -0.0, 9.525], [-10.413, -3.607, 9.525], [-8.331, -0.0, 9.525], [-6.248, -3.607, 9.525], [-4.165, -0.0, 9.525], [0.0, 0.0, 9.525], [-10.409, -1.199, 10.43], [-8.315, 2.407, 10.443], [-6.254, -1.161, 10.424], [-12.451, -4.836, 10.423], [-2.114, -1.244, 10.423], [-8.343, -4.822, 10.437], [-14.593, -1.18, 10.452], [-14.323, -3.636, 12.119], [-12.553, -0.082, 12.128], [-10.353, -3.621, 12.119], [-8.331, 0.074, 12.117], [-6.382, -3.403, 12.115], [-4.188, -0.03, 12.138], [-10.593, 3.521, 12.099], [-10.418, -1.166, 12.933], [-8.366, 2.475, 12.931], [-6.292, -1.158, 12.971], [-12.416, -4.831, 12.964], [-2.129, -1.276, 12.952], [-8.26, -4.836, 12.904], [-14.615, -1.298, 12.938], [-12.339, -2.467, 13.826], [-10.416, 1.27, 13.694], [-8.425, -2.329, 13.837], [-6.211, 1.322, 13.753], [-4.354, -2.501, 13.776], [-10.328, -6.189, 13.832], [-16.654, -2.394, 12.365], [-10.923, -0.119, 15.979], [-4.77, -2.752, 15.838], [-13.346, -0.85, 16.003], [-9.037, -1.826, 15.872], [-7.176, -3.559, 15.951], [-15.746, -1.643, 15.912], [-11.504, -2.579, 15.88], [-9.61, -4.286, 16.006], [-7.721, -5.986, 15.93], [-16.32, -4.076, 15.943], [-13.925, -3.328, 15.978], [-12.047, -5.03, 16.024], [-10.166, -6.729, 15.856], [-18.697, -4.866, 15.9], [-14.444, -5.806, 15.838], [-4.237, -0.286, 16.007], [-12.769, 1.616, 16.011], [-8.505, 0.642, 16.001], [-6.632, -1.064, 16.022], [-11.352, 1.283, 18.003], [-5.214, -1.396, 17.994], [-13.786, 0.533, 17.993], [-9.489, -0.445, 17.98], [-7.65, -2.144, 17.992], [-5.756, -3.83, 17.951], [-11.914, -1.187, 17.991], [-10.064, -2.876, 17.951], [-8.179, -4.604, 17.995], [-16.735, -2.7, 18.004], [-14.335, -1.946, 17.999], [-12.459, -3.636, 17.996], [-10.594, -5.371, 18.001], [-8.746, -7.072, 17.933], [-14.878, -4.431, 17.967], [-13.035, -6.116, 17.992], [-2.8, -0.592, 17.987], [-17.295, -5.164, 17.987], [-7.078, 0.345, 17.992], [-1.389, -0.933, 20.034], [-5.664, 0.016, 20.034], [-3.801, -1.692, 20.034], [-9.939, 0.966, 20.034], [-8.076, -0.743, 20.034], [-6.212, -2.452, 20.034], [-12.351, 0.206, 20.034], [-10.487, -1.502, 20.034], [-8.624, -3.211, 20.034], [-6.76, -4.92, 20.034], [-14.762, -0.553, 20.034], [-12.899, -2.262, 20.034], [-11.035, -3.971, 20.034], [-9.172, -5.679, 20.034], [-15.31, -3.021, 20.034], [-13.447, -4.73, 20.034], [-11.583, -6.439, 20.034], [-17.722, -3.781, 20.034], [-15.858, -5.49, 20.034], [-10.926, -0.11, 22.09], [-4.787, -2.768, 22.09], [-13.337, -0.87, 22.09], [-9.062, -1.819, 22.09], [-7.199, -3.528, 22.09], [-15.749, -1.629, 22.09], [-11.474, -2.578, 22.09], [-9.61, -4.287, 22.09], [-7.747, -5.996, 22.09], [-16.297, -4.097, 22.09], [-13.885, -3.338, 22.09], [-12.022, -5.046, 22.09], [-10.158, -6.755, 22.09], [-18.708, -4.857, 22.09], [-14.433, -5.806, 22.09], [-4.239, -0.3, 22.09], [-12.789, 1.598, 22.09], [-8.514, 0.649, 22.09], [-6.651, -1.06, 22.09]]}, "structure_relaxed_by_DFT": {"cell_angstrom": [[-10.413, 3.607, 0.0], [-8.331, -7.215, 0.0], [0.0, 0.0, 27.59]], "elements": ["F", "F", "F", "F", "F", "F", "F", "Pb", "Pb", "Pb", "Pb", "Pb", "Pb", "Pb", "F", "F", "F", "F", "F", "F", "F", "F", "F", "F", "F", "F", "F", "F", "Pb", "Pb", "Pb", "Pb", "Pb", "Pb", "Pb", "F", "F", "F", "F", "F", "F", "F", "F", "F", "F", "F", "F", "F", "F", "Pb", "Pb", "Pb", "Pb", "Pb", "Pb", "Pb", "F", "F", "F", "F", "F", "F", "F", "Cu", "Cu", "Cu", "Cu", "Cu", "Cu", "Cu", "Cu", "Cu", "Cu", "Cu", "Cu", "Cu", "Cu", "Cu", "Cu", "Cu", "Cu", "Cu", "Cu", "Cu", "Cu", "Cu", "Cu", "Cu", "Cu", "Cu", "Cu", "Cu", "Cu", "Cu", "Cu", "Cu", "Cu", "Cu", "Cu", "Cu", "Cu", "Cu", "Cu", "Cu", "Cu", "Cu", "Cu", "Cu", "Cu", "Cu", "Cu", "Cu", "Cu", "Cu", "Cu", "Cu", "Cu", "Cu", "Cu", "Cu", "Cu", "Cu", "Cu", "Cu", "Cu", "Cu", "Cu", "Cu", "Cu", "Cu", "Cu", "Cu", "Cu", "Cu", "Cu", "Cu", "Cu", "Cu", "Cu"], "positions_angstrom": [[-10.415, -1.204, 5.5], [-8.332, 2.404, 5.5], [-6.25, -1.204, 5.5], [-12.498, -4.811, 5.5], [-2.084, -1.204, 5.5], [-8.332, -4.811, 5.5], [-14.58, -1.204, 5.5], [-12.5, -2.408, 6.155], [-10.418, 1.2, 6.155], [-8.335, -2.408, 6.155], [-6.252, 1.2, 6.155], [-4.17, -2.408, 6.155], [-10.418, -6.015, 6.155], [-16.666, -2.408, 6.155], [-14.58, -3.608, 7.05], [-12.497, -0.001, 7.05], [-10.415, -3.608, 7.05], [-8.332, -0.001, 7.05], [-6.249, -3.608, 7.05], [-4.167, -0.001, 7.05], [-10.415, 3.606, 7.05], [-12.498, -2.406, 8.611], [-10.415, 1.201, 8.611], [-8.333, -2.406, 8.611], [-6.25, 1.201, 8.611], [-4.167, -2.406, 8.611], [-10.416, -6.014, 8.611], [-16.664, -2.406, 8.611], [-14.579, -3.607, 9.525], [-12.496, 0.0, 9.525], [-10.413, -3.607, 9.525], [-8.331, 0.0, 9.525], [-6.248, -3.607, 9.525], [-4.165, 0.0, 9.525], [0.0, 0.0, 9.525], [-10.413, -1.202, 10.402], [-8.327, 2.377, 10.392], [-6.256, -1.175, 10.407], [-12.461, -4.834, 10.402], [-2.108, -1.236, 10.395], [-8.357, -4.808, 10.381], [-14.574, -1.188, 10.387], [-14.34, -3.655, 12.067], [-12.573, -0.09, 12.066], [-10.35, -3.659, 12.069], [-8.327, 0.054, 12.069], [-6.336, -3.419, 12.075], [-4.191, -0.026, 12.088], [-10.598, 3.516, 12.054], [-10.424, -1.185, 12.905], [-8.357, 2.484, 12.863], [-6.292, -1.168, 12.951], [-12.427, -4.83, 12.947], [-2.118, -1.282, 12.93], [-8.248, -4.87, 12.849], [-14.66, -1.298, 12.861], [-12.426, -2.444, 13.712], [-10.405, 1.233, 13.511], [-8.398, -2.383, 13.723], [-6.23, 1.312, 13.665], [-4.331, -2.505, 13.706], [-10.315, -6.163, 13.73], [-16.663, -2.414, 12.081], [-10.919, -0.107, 15.904], [-4.769, -2.751, 15.785], [-13.339, -0.85, 15.934], [-9.045, -1.816, 15.815], [-7.179, -3.543, 15.892], [-15.742, -1.633, 15.859], [-11.487, -2.568, 15.83], [-9.605, -4.278, 15.94], [-7.719, -5.973, 15.87], [-16.319, -4.071, 15.874], [-13.913, -3.321, 15.903], [-12.038, -5.022, 15.947], [-10.156, -6.728, 15.798], [-18.694, -4.846, 15.853], [-14.441, -5.798, 15.775], [-4.232, -0.28, 15.94], [-12.76, 1.621, 15.934], [-8.511, 0.654, 15.928], [-6.635, -1.054, 15.947], [-11.346, 1.292, 17.925], [-5.211, -1.387, 17.918], [-13.778, 0.541, 17.915], [-9.488, -0.435, 17.907], [-7.644, -2.137, 17.915], [-5.754, -3.827, 17.889], [-11.91, -1.18, 17.916], [-10.056, -2.876, 17.89], [-8.177, -4.597, 17.926], [-16.73, -2.693, 17.932], [-14.328, -1.937, 17.926], [-12.461, -3.628, 17.92], [-10.594, -5.363, 17.923], [-8.735, -7.057, 17.88], [-14.876, -4.418, 17.893], [-13.03, -6.109, 17.915], [-2.797, -0.588, 17.913], [-17.286, -5.159, 17.917], [-7.076, 0.351, 17.915], [-1.387, -0.925, 19.949], [-5.662, 0.024, 19.949], [-3.798, -1.685, 19.949], [-9.937, 0.973, 19.949], [-8.073, -0.736, 19.949], [-6.21, -2.444, 19.949], [-12.348, 0.214, 19.949], [-10.485, -1.495, 19.949], [-8.621, -3.204, 19.949], [-6.758, -4.912, 19.949], [-14.76, -0.546, 19.949], [-12.896, -2.254, 19.949], [-11.033, -3.963, 19.949], [-9.169, -5.672, 19.949], [-15.308, -3.014, 19.949], [-13.444, -4.722, 19.949], [-11.581, -6.431, 19.949], [-17.719, -3.773, 19.949], [-15.856, -5.482, 19.949], [-10.923, -0.103, 22.005], [-4.785, -2.761, 22.005], [-13.335, -0.862, 22.005], [-9.06, -1.811, 22.005], [-7.196, -3.52, 22.005], [-15.746, -1.622, 22.005], [-11.471, -2.571, 22.005], [-9.608, -4.28, 22.005], [-7.744, -5.988, 22.005], [-16.294, -4.09, 22.005], [-13.883, -3.33, 22.005], [-12.019, -5.039, 22.005], [-10.156, -6.748, 22.005], [-18.706, -4.849, 22.005], [-14.431, -5.798, 22.005], [-4.237, -0.292, 22.005], [-12.787, 1.606, 22.005], [-8.512, 0.657, 22.005], [-6.648, -1.052, 22.005]]}, "run_times": ["search of a film's placings with PET-MAD (139 atoms): 130 s on 16 vCPUs (AMD EPYC).", "r²SCAN+rVV10 relaxation of a slab, 5 runs (63 to 139 atoms): 45 to 767 s each on 16 vCPUs (AMD EPYC, Intel Xeon).", "r²SCAN+rVV10 levels of a slab (139 atoms): 266 s on 16 vCPUs (AMD EPYC)."]}